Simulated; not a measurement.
{"formula": "C4H4O4N2", "space_group": "P2_1/c", "property": "lattice thermal conductivity", "of": {"temperature_K": 600}, "method": {"name": "the phonons' Boltzmann equation with three-phonon, four-phonon and isotope scattering, and wave-like tunnelling between branches, on forces from r²SCAN+rVV10", "program": "The DFT code, phono3py 4.13 and FourPhonon 1.3, with our own scripts for the force constants", "known_error": "In our tests near 300 K, some in PBEsol, crystals that were too anharmonic for this method or had imaginary modes came out at 0.3 to 4 times the measured value."}, "notes": ["An element's sites are numbered in the order in which the structure lists them.", "Wavevectors q are in the reciprocal axes of the conventional cell.", "The remaining notes are on the crystal's structure and ground state.", "In a crystal of molecules, the gap in r²SCAN+rVV10 was typically 35 to 45% narrower than by G₀W₀ in our tests."], "caution": "Some of these results are doubtful; see the notes after them.", "structure": {"cell": {"a": 3.586, "b": 10.123, "c": 7.745, "beta": 100.23}, "sites": [["C", "4e", 0.0485, 0.0562, 0.0557], ["C", "4e", 0.2857, 0.0441, 0.2096], ["H", "4e", 0.0684, 0.6524, 0.4856], ["H", "4e", 0.4195, 0.5456, 0.7653], ["O", "4e", 0.2448, 0.2338, 0.771], ["O", "4e", 0.3595, 0.6436, 0.0535], ["N", "4e", 0.3939, 0.1592, 0.3155]], "relaxed_in": "r²SCAN+rVV10", "starting_structure": "a measured one from the Crystallography Open Database"}, "values": {"conductivity_W_per_m_K": null}, "ground_state": {"method": "r²SCAN+rVV10", "program": "dft", "energy_above_hull_meV_per_atom": 704, "magnetic_order": "none"}, "notes_on_the_results": {"notes": ["The conductivity isn't settled, since the calculation gives its phonons a mean width of 53.3% of their frequencies, counting none as over 100%, which is too wide for the method, whose limit is 8%. That width may be the method's error, since the crystal has stiff bonds, with phonons up to 3230 cm⁻¹, and where such bonds swing, as in a molecular ion, this method can overstate four-phonon scattering. Without four-phonon scattering, whose calculated rates are unsure once they are so high, the mean width would be 6.8%. The fitted force constants give no imaginary phonon.", "Much of the heat would pass by tunnelling between modes, which this method overestimates in a crystal of weakly bound layers, chains or molecules. The solution itself came to 3.21 W/(m K), as a mean over directions. That and the figures below may be far off, and count as no values. In our tests, crystals that were too anharmonic mostly came out at 0.4 to 0.9 times their measured conductivities, but CuI at 4 times. The force constants were fitted to the forces in 70 randomly displaced supercells, with Born charges found by perturbation theory with r²SCAN.", "By direction, the solution came to 1.60 W/(m K) along a, 5.14 along b and 2.19 along c, and its principal values are 0.22, 4.29 and 5.14. The lowest lies 36° from a. The lowest isn't settled, since much of it is tunnelling between modes, which this method overestimates across weakly bound layers or chains. The middle principal value, 4.29, may be too high, since 99% of it is tunnelling between modes, which this method overestimates across weakly bound chains or molecules.", "The heat capacity is 2.82 MJ/(m³ K). In displacements as large as classical thermal motion's, the cubic forces are 19% of the harmonic ones. The strongest bonds set that figure, which says little of a loosely held atom. Over all the modes, most of which carry little heat, the phonons' widths are on average 53.3% of their frequencies, and would be 6.8% without four-phonon scattering. Four-phonon collisions make 77% of the scattering of those that carry the heat.", "Half of the heat is carried by phonons below 37 cm⁻¹, and nine tenths below 240, in a spectrum that reaches 3230 and whose widest gap runs from 1658 to 3156. Half is carried by free paths of over 0.41 nm, in modes that hold 0.71% of the heat capacity. Half is carried by phonons that are faster than 1.7 km/s, and half by those that live longer than 0.28 ps. These medians follow whichever modes still carry the heat, so more scattering can raise them.", "By frequency, in steps of 100 cm⁻¹ from zero, the shares of the heat are 80, 8, 3, 2, 1, 1, 0 and 2%, with 4% above 800. By branch, counted from the lowest at each wavevector, the first 6 carry 29, 20, 9, 5, 4 and 2%, and the other 78 together 30%.", "These are the 8 modes with the largest shares of the heat on this mesh of 165 wavevectors, each with its number of equivalent wavevectors, its frequency, speed and lifetime, and their joint share: branch 1 at q = (1/11, 0, −1/5), ×2, 16 cm⁻¹, 2.0 km/s, 1.4 ps, 5.3%; branch 1 at q = (1/11, 0, 1/5), ×2, 20 cm⁻¹, 1.8 km/s, 1.3 ps, 3.6%; branch 2 at q = (0, 1/3, 1/5), ×4, 30 cm⁻¹, 1.9 km/s, 0.49 ps, 3.5%; branch 3 at q = (1/11, 0, 0), ×2, 27 cm⁻¹, 3.0 km/s, 0.38 ps, 3.2%; branch 7 at q = (0, 1/3, 1/5), ×4, 65 cm⁻¹, 2.0 km/s, 0.38 ps, 3.0%; branch 2 at q = (0, 0, 1/5), ×2, 23 cm⁻¹, 2.2 km/s, 0.65 ps, 3.0%; branch 2 at q = (1/11, 1/3, 1/5), ×4, 34 cm⁻¹, 1.4 km/s, 0.95 ps, 2.9%; branch 1 at q = (0, 1/3, 0), ×2, 18 cm⁻¹, 1.9 km/s, 0.59 ps, 2.8%. The modes nearest Γ also stand for the longer waves that the mesh misses, so their shares, and those of the lowest frequencies, depend on the mesh. The four-phonon rates are sampled at random, so the lifetime and share of a mode that is scattered mostly that way can be far off.", "It would be 8% higher without four-phonon scattering, the same with one isotope of each element, and the same by relaxation times, which treat every collision as resisting the flow. Tunnelling between modes gives 99% of it, or 3.2 W/(m K), which is left out of the shares of the heat above. In grains of 100 nm, whose walls scatter every phonon, it is 3.21 W/(m K), or 100% as much. That includes 3.2 W/(m K) of tunnelling, which was calculated again with the walls' scattering added to the modes' widths. Of the heat in those grains, tunnelling aside, half is carried below 37 cm⁻¹ and nine tenths below 240, and the lowest three branches carry 59%. Tunnelling isn't calculated again for the mean values without four-phonon scattering and with one isotope of each element, but is held at 3.2 W/(m K).", "By the fitted force constants, the lowest optical mode at Γ is 48 cm⁻¹, with 72% of its kinetic energy on O (46% on O2 and 27% on O1) and 20% on N; and the lowest mode of the waves that double the cell, at q = (0, 1/2, 0), is 29 cm⁻¹, with 50% of its kinetic energy on O (26% on O1 and 24% on O2), 29% on C (14% on C1 and 14% on C2) and 19% on N. Under 40 cm⁻¹ the fit can be off by tens of cm⁻¹, and can hide a weak instability. A mode can be low because its atoms are heavy, so these shares needn't show which atom is held most loosely.", "At 600 K its phonons are strongly damped. Heat then also shifts their frequencies, which is left out, and can change the value by a third or more. The widths and the four-phonon share may be too high, and the conductivity too low, since the crystal has stiff bonds, with phonons up to 3230 cm⁻¹, and where such bonds swing, as in a molecular ion, this method can overstate four-phonon scattering. Hydrogen's zero-point motion is large, and its effect on the force constants is left out. In our test, r²SCAN gave LiH 1.5 times its measured conductivity, and NaH 3 times a pressed pellet's.", "In its harmonic spectrum, by frozen waves, a mode at Γ or on the zone's boundary is too soft, beside the calculation's noise, to be sure of its frequency or that it's real.", "The remaining notes are on the crystal's structure and ground state.", "Its volume ends 10% smaller and its cell's a ends 6% shorter than in the measured structure from which it began. The calculation leaves out thermal and zero-point expansion."]}, "run_times": {"this_property": ["Drawing of randomly displaced supercells: 3 s on 4 vCPUs (AMD EPYC).", "r²SCAN+rVV10 single point, 74 runs: from 4 s (84 atoms, 4 k-points) to 27 s (140 atoms, 4 k-points) on 16 vCPUs, summing to 12 min.", "r²SCAN DFPT permittivity and Born charges with their ground state (28 atoms, 60 k-points, further k-points of its own for the field's response): 16 s on 16 vCPUs (Intel Xeon).", "phono3py and FourPhonon, phonon Boltzmann transport with three-phonon scattering and randomly sampled four-phonon processes, after a fit of force constants to given forces (28 atoms, 165 three-phonon q-points): 7.2 min on 16 vCPUs (Intel Xeon).", "Together these used 5.3 vCPU-hours."]}}